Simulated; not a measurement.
{"formula": "CsNpI6", "space_group": "R-3m", "property": "magnetic ground state among collinear orders", "method": {"name": "r²SCAN+U (U = 1 eV on Np)", "program": "dft", "known_error": "Our tests don't give its error for the magnetic order of a compound of Np or Pu, and it can choose the wrong order, or give one to a crystal that really has none."}, "notes": ["The moments are spins alone, and a site's is that within a sphere whose radius is about 0.4 of its atom's shortest bond.", "The values with spin–orbit coupling rest on a further run, with no atom moved and the spins started along c. All the others leave it out. A small change in an actinide's spin doesn't show that the coupling matters little.", "The moments on neptunium are the spins alone, without the orbital moment, which opposes the spin and is usually as large or larger. The real moments on neptunium, and their order, may be quite different, or they may vanish."], "caution": "Some of these results are doubtful; see the notes after them.", "structure": {"cell": {"a": 11.175, "c": 10.824}, "sites": [["Cs", "3a", 0, 0, 0], ["Np", "3b", 0, 0, 0.5], ["I", "18h", 0.1243, 0.8757, 0.6632]], "relaxed_in": "r²SCAN+U (U = 1 eV on Np)", "starting_structure": "a calculated one from the Alexandria database"}, "values": {"magnetic_order": "antiferromagnetic", "kind_of_order_is_decided_in_this_method": false, "net_moment_μB_per_formula_unit": 0.0, "site_moments_μB": {"Np": [3.17, -3.17], "I": [0.13, -0.13, 0.09, -0.09]}, "with_spin_orbit": {"sizes_of_spin_moments_μB": {"Np": 3.0, "I": 0.11}}, "without_it_on_the_same_k_points": {"sizes_of_spin_moments_μB": {"Np": 3.17, "I": 0.13}}, "list_of_orders": [{"order": "the ground state's order (spins opposed in none of the Np–Np pairs at 7.31 Å and half at 7.44 Å)", "energy_meV_per_magnetic_atom": -2.0}, {"order": "spins opposed in none of the Np–Np pairs at 7.31 Å and 1/4 at 7.44 Å", "energy_meV_per_magnetic_atom": -1.1}, {"order": "parallel spins", "energy_meV_per_magnetic_atom": 0}, {"order": "spins opposed in half of the Np–Np pairs at 7.31 Å and 1/4 at 7.44 Å", "energy_meV_per_magnetic_atom": 3.7}, {"order": "spins opposed in all of the Np–Np pairs at 7.31 Å and none at 7.44 Å", "energy_meV_per_magnetic_atom": 14.7}]}, "ground_state": {"method": "r²SCAN+U", "program": "dft", "energy_above_hull_meV_per_atom": 113}, "notes_on_the_results": {"notes": ["By their coarse meshes of k-points, the list's energies can be several meV off.", "The magnetic order is undecided, since the lowest states are too close to rank with confidence. One of them has a net moment of 2.3 μB per formula unit, and the values are for another. Spins are opposed in 1/3 of the Np–Np pairs at 7.39 Å and in 2/3 at 9.68 Å. The spins form alternating (101) layers, 7.2 Å apart. With its spins parallel, the net moment is 2.26 μB per formula unit, which counts the spin outside the spheres too.", "This is the lowest state found from eight collinear starts. The list's distances and energies, per Np, are from rougher runs with fewer k-points, on the structure relaxed from parallel spins. With the two compared states relaxed and with the full k-points, this state lies 1.5 meV per Np below parallel spins. The list leaves out further states, from +10.7 up.", "In its magnetic order, a distortion strains the crystal by up to 1.5% and shifts atoms by up to 0.07 Å, which is averaged out in the structure that is given.", "The electrons with a U may settle in several states, and this is the lowest that a search found in this cell.", "The crystal comes out as a metal with its U, which suits insulators: a U favours moments, and an order of charges or orbitals that would open a gap can be missed.", "Spin–orbit coupling takes the ground state's density of states at the Fermi level from 0.43 to 0.59 per eV per atom. So large a change may come from a sharp peak, and is then unreliable."]}}